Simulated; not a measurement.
{"formula": "PtTi2Te6", "space_group": "P-31m", "property": "Bader charges", "method": {"name": "r²SCAN+rVV10, with Bader's analysis of the density", "program": "our DFT code", "known_error": "In our tests on over 100 crystals, our DFT code's and VASP's mean charges of an element differed by 0.01 e in the median, and by about 0.3 e at most, in perchlorates, where our DFT code's match a calculation with all the electrons."}, "notes": ["A Bader charge is not an oxidation state: in a salt it's usually smaller, and in an alloy it also counts how the atoms share the space.", "Our own script averages the atoms' charges, and gives any maximum of the density on a bond between two like atoms of a non-metal or metalloid to those atoms.", "Electrons between the atoms, as in an electride, count as an atom's unless the density has a maximum there.", "The values leave out spin–orbit coupling."], "structure": {"cell": {"a": 6.568, "c": 6.782}, "sites": [["Pt", "1a", 0, 0, 0], ["Ti", "2c", "1/3", "2/3", 0], ["Te", "6k", 0.3281, 0, 0.2452]], "relaxed_in": "r²SCAN+rVV10", "starting_structure": "a calculated one from the Alexandria database"}, "values": {"mean_charges_e": {"Pt": -0.37, "Ti": 1.5, "Te": -0.44}, "mean_basin_volumes_Å3": {"Pt": 20.2, "Ti": 10.9, "Te": 35.2}}, "ground_state": {"method": "r²SCAN+rVV10", "program": "our DFT code", "energy_above_hull_meV_per_atom": 78, "magnetic_order": "none"}, "run_times": {"this_property": ["Our DFT code, r²SCAN+rVV10 single point with Bader charges (9 atoms, 8×8×8 k-mesh): 27 s on 16 vCPUs (Intel Xeon)."]}}